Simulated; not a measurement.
{"material": "amorphous Ga₂₂S₃₀Se₂₇Te₂₁", "family": "infrared chalcogenide glasses", "design": {"base": "Se", "second": "Ga", "second_percent": 22, "third": "S", "third_percent": 30, "fourth": "Te", "fourth_percent": 21}, "nominal_atomic_percent": {"Ga": 22.0, "S": 30.0, "Se": 27.0, "Te": 21.0}, "method": "One cell of this glass, which learned potentials quenched from the melt and DFT then relaxed. One cell's values scatter about the glass's. The melts were cooled under a load, which was chosen to bring six trial glasses near their measured densities. So fast a quench leaves more disorder than a real glass has, and the composition may really crystallise or unmix. VASP then calculated the cells in r²SCAN+rVV10 at one k-point, without spin. A cell counts as relaxed if no force is over 0.15 eV/Å. A learned potential proposes how the ions follow a strain or a field, and directions in which it slides are pinned. That can leave one cell's modulus a fifth too high. The moduli are Voigt's averages, an upper bound. Neighbours are counted within 0.4 Å of the sum of their covalent radii but not across four-membered rings, and their means are over the atoms. The mean bond length averages each kind of bond's median. The formation energy is from the elements' crystals and molecules, whose runs had their own cutoff and k-meshes, with no correction. The electrons' responses are plain r²SCAN's. The spectrum is of independent electrons on a finer mesh, with the empty bands raised by HSE06's shift. Tauc's line is fitted where α is 100,000 to 400,000 per cm. The index is at 1550 nm, from that spectrum alone. The index leaves out the defects' absorption, below the Tauc gap or under 0.25 eV in r²SCAN. A nearly gapless cell's index can be a fifth from the others'.", "check_against_measurements": {"summary": "Against measurements on chalcogenide films and glasses, this method's mean error, and its root-mean-square error in a change, were: density 3% low and 4% (32 cases, and 1 with no value); Young's modulus 14% low and 20% (32 cases); index 7% high and 11% (18 cases); dielectric constant κ 4% high and 24% (8 cases, and 2 with no value); Tauc gap 22% low and 29% (27 cases). Over amorphous materials of all sorts, they were 1% high and 2% for 50 bond lengths, and 1% high and 13% for 53 coordination numbers. Between like materials the Tauc gap did no better than predicting no change. There were too few cases to judge dielectric constant κ. No formation energy or thermal conductivity was compared.", "properties": {"density": {"bar": "met", "least_change_taken_as_resolved": "10%"}, "Young's modulus": {"bar": "missed, with an error in a change of 20%, against a bar of 13% and 44% for predicting no change", "least_change_taken_as_resolved": "22%"}, "refractive index": {"bar": "missed, with an error in a change of 11%, against a bar of 3.5% and 22% for predicting no change", "least_change_taken_as_resolved": "13%"}, "mean bond length": {"bar": "missed, with an error in a change of 2.7% among films, against a bar of 2% and 22% for predicting no change", "least_change_taken_as_resolved": "4%"}, "mean coordination number": {"bar": "missed, with an error in a change of 13% (15% among films), against a bar of 10% and 69% for predicting no change", "least_change_taken_as_resolved": "17%"}}, "failed": {"Tauc gap, between like materials": "an error in a change of 29%, against a bar of 9% and 24% for predicting no change"}}, "atoms_in_the_cell": {"Ga": 22, "S": 30, "Se": 27, "Te": 21}, "density_g_per_cm3": 4.185, "youngs_modulus_gpa": 19.706, "mean_coordination": 2.66, "mean_bond_length_angstrom": 2.411, "formation_energy_ev_per_atom": -0.308, "bulk_modulus_gpa": 15.835, "shear_modulus_gpa": 7.623, "failures": [], "structure_from_the_learned_potential": {"cubic_cell_side_angstrom": 14.192, "positions_angstrom": {"Ga": [[9.463, 8.382, 12.805], [3.511, 12.054, 0.207], [1.193, 4.294, 8.321], [3.376, 0.962, 2.47], [2.418, 5.708, 11.213], [2.992, 3.494, 14.08], [2.82, 8.881, 9.581], [12.637, 11.503, 4.116], [4.623, 0.962, 13.216], [11.779, 4.359, 8.859], [0.907, 0.47, 0.052], [2.611, 11.913, 7.97], [0.896, 9.577, 5.86], [0.616, 3.547, 2.408], [1.152, 13.233, 5.812], [12.957, 7.588, 3.896], [10.896, 7.745, 9.632], [6.001, 4.034, 12.172], [1.921, 2.312, 5.351], [5.989, 6.944, 9.67], [8.858, 4.802, 10.315], [13.359, 5.883, 6.743]], "S": [[3.298, 12.339, 10.046], [3.672, 6.727, 9.49], [9.534, 3.074, 11.691], [13.328, 3.577, 7.398], [1.134, 1.235, 2.198], [2.808, 2.77, 7.483], [9.943, 6.566, 11.349], [0.727, 11.451, 4.404], [0.161, 0.971, 5.574], [6.59, 4.744, 10.001], [1.222, 4.22, 4.448], [3.647, 12.807, 2.475], [3.975, 1.561, 4.538], [4.667, 2.213, 1.029], [11.844, 13.255, 5.341], [2.705, 9.702, 7.351], [11.855, 9.486, 4.935], [8.535, 4.769, 2.736], [0.235, 12.326, 7.844], [3.332, 13.154, 6.296], [4.057, 5.082, 12.768], [12.63, 6.459, 9.022], [1.7, 4.885, 0.956], [1.278, 12.456, 0.235], [1.15, 4.018, 10.519], [0.834, 8.771, 10.577], [11.874, 6.068, 5.118], [5.143, 13.006, 13.23], [6.045, 1.871, 11.78], [7.334, 5.154, 13.599]], "Se": [[12.547, 3.837, 1.691], [4.463, 10.448, 10.475], [7.865, 9.787, 11.734], [9.411, 9.007, 8.261], [7.951, 3.207, 4.184], [9.09, 7.866, 0.949], [2.303, 1.625, 12.646], [6.142, 8.182, 11.704], [5.404, 10.235, 4.642], [11.673, 11.557, 1.949], [0.605, 12.786, 11.268], [3.662, 9.758, 13.962], [6.046, 7.523, 7.311], [9.151, 14.186, 13.155], [4.923, 6.983, 1.74], [11.704, 9.219, 12.722], [1.389, 7.532, 12.336], [10.238, 12.669, 11.743], [9.553, 4.451, 8.073], [12.743, 0.766, 13.783], [11.638, 9.9, 10.471], [12.686, 7.47, 1.539], [12.902, 9.424, 6.906], [1.434, 6.34, 7.172], [9.771, 12.963, 2.644], [1.113, 7.798, 4.317], [4.855, 6.873, 4.051]], "Te": [[7.554, 9.117, 3.855], [7.957, 13.127, 5.941], [10.994, 0.642, 8.743], [6.588, 11.654, 7.807], [7.339, 13.167, 10.074], [4.687, 4.254, 6.855], [10.403, 12.19, 6.885], [12.629, 12.58, 12.901], [8.447, 7.536, 6.484], [2.354, 8.941, 1.886], [13.984, 9.605, 0.983], [10.281, 2.391, 4.999], [0.335, 0.098, 9.261], [7.995, 12.839, 0.814], [6.708, 8.827, 1.024], [4.748, 4.186, 4.118], [8.935, 3.752, 0.562], [11.341, 1.749, 2.53], [5.871, 12.503, 3.56], [8.338, 1.231, 8.873], [11.726, 2.653, 10.865]]}}, "structure_relaxed_by_dft": {"cubic_cell_side_angstrom": 14.259, "positions_angstrom": {"Ga": [[9.329, 8.446, 12.905], [3.509, 12.098, 0.147], [1.198, 4.356, 8.333], [3.487, 0.902, 2.46], [2.431, 5.737, 11.201], [3.089, 3.479, 14.135], [2.899, 8.879, 9.517], [12.752, 11.535, 4.096], [4.635, 0.919, 13.238], [11.908, 4.368, 8.99], [0.913, 0.443, 0.116], [2.704, 11.95, 7.978], [0.942, 9.629, 5.864], [0.743, 3.465, 2.405], [1.199, 13.241, 5.846], [13.029, 7.656, 3.961], [11.011, 7.881, 9.837], [6.003, 4.041, 12.156], [2.214, 2.096, 5.567], [6.006, 6.953, 9.817], [8.968, 4.857, 10.479], [13.357, 6.018, 6.873]], "S": [[3.448, 12.339, 10.044], [3.691, 6.691, 9.477], [9.725, 3.188, 11.891], [13.402, 3.635, 7.422], [1.22, 1.186, 2.293], [3.051, 2.937, 7.593], [10.009, 6.676, 11.504], [0.797, 11.499, 4.391], [0.304, 1.009, 5.691], [6.697, 4.757, 10.025], [1.642, 4.132, 4.496], [3.796, 12.852, 2.442], [4.173, 1.575, 4.51], [4.758, 2.166, 0.986], [12.008, 13.346, 5.274], [2.79, 9.737, 7.301], [11.961, 9.557, 5.025], [7.451, 4.132, 2.878], [0.321, 12.402, 7.918], [3.407, 13.211, 6.279], [4.052, 5.117, 12.797], [12.695, 6.513, 9.157], [1.934, 4.882, 1.134], [1.294, 12.51, 0.241], [1.202, 3.982, 10.528], [0.889, 8.927, 10.52], [11.934, 6.122, 5.181], [5.182, 13.032, 13.249], [5.963, 1.87, 11.719], [7.442, 5.07, 13.584]], "Se": [[12.723, 3.919, 2.014], [4.55, 10.426, 10.413], [7.585, 9.752, 11.951], [9.607, 9.217, 8.459], [7.746, 2.29, 4.04], [9.054, 7.813, 0.97], [2.292, 1.64, 12.758], [6.044, 7.962, 11.964], [5.479, 10.509, 4.772], [11.85, 11.414, 1.89], [0.595, 13.035, 11.386], [3.619, 9.791, 13.954], [6.163, 7.782, 7.554], [9.176, 14.035, 12.958], [5.068, 6.859, 1.647], [11.417, 9.666, 13.018], [1.127, 7.513, 12.195], [9.153, 12.447, 11.234], [9.66, 4.463, 8.211], [12.866, 0.938, 13.94], [11.838, 9.993, 10.742], [12.716, 7.509, 1.584], [13.053, 9.473, 6.963], [1.391, 6.406, 7.204], [10.067, 13.079, 2.397], [1.129, 7.864, 4.282], [4.758, 6.891, 4.004]], "Te": [[7.487, 9.124, 4.037], [8.086, 13.352, 5.93], [11.079, 0.605, 9.027], [6.777, 11.774, 7.819], [7.096, 13.47, 10.022], [4.683, 4.531, 6.672], [10.536, 12.364, 6.85], [12.544, 13.144, 12.463], [8.573, 7.767, 6.698], [2.361, 9.042, 1.838], [14.081, 9.538, 0.843], [10.126, 2.409, 4.965], [0.46, 0.185, 9.247], [8.149, 12.812, 0.77], [6.728, 8.796, 1.169], [4.101, 4.361, 3.932], [8.594, 3.521, 0.728], [11.479, 1.756, 2.637], [6.056, 12.696, 3.496], [8.55, 1.536, 8.832], [11.9, 2.721, 11.039]]}}, "run_times": ["melt and quench on a learned NEP in LAMMPS, and an anneal on PET-MAD-S 1.6, 6 runs (100 atoms): 1,586 to 1,772 s each on 4 vCPUs (AMD EPYC).", "r²SCAN+rVV10 relaxation in VASP, 6 runs (100 atoms): 525 to 2,807 s each on 16 vCPUs (AMD EPYC, Intel Xeon).", "r²SCAN response to a field in VASP, with no result, 3 runs: 68 to 123 s each on 16 vCPUs (AMD EPYC, Intel Xeon).", "r²SCAN+rVV10 elastic constants in VASP, 6 runs (100 atoms): 907 to 1,423 s each on 16 vCPUs (AMD EPYC, Intel Xeon).", "HSE06 levels in VASP, 4 runs (100 atoms): 165 to 248 s each on 16 vCPUs (AMD EPYC, Intel Xeon).", "r²SCAN optical spectrum in VASP, 4 runs (100 atoms): 502 to 775 s each on 16 vCPUs (AMD EPYC, Intel Xeon).", "r²SCAN response to a field in VASP (100 atoms): 4,128 s on 16 vCPUs (AMD EPYC).", "r²SCAN+rVV10 force constants in VASP (100 atoms): 656 s on 16 vCPUs (AMD EPYC)."]}